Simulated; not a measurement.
{"formula": "Ba5Bi2AsO", "space_group": "Cmc2_1", "property": "orbital make-up of the electronic states", "method": {"name": "r²SCAN+rVV10, with Löwdin's projections of the states", "program": "our DFT code", "known_error": "In our tests on 61 crystals, our DFT code and VASP agreed within 0.05 eV on a centre and 1 point on a share nine times in ten, but another choice of orbitals often changes a share by 10 to 60% of itself, and typically moves a centre by 0.1 eV, or by 0.3 for an early metal's d and 0.7 for a metal's p."}, "notes": ["Our DFT code projects the states on free atoms' orbitals, made orthogonal by Löwdin's method, and our own script averages over energy, so counts and shares are approximate.", "A shell's centre is the mean energy of the middle 80% of its filled states, over all its element's atoms, and its marks are the means around their 10% and 90% points. Its count includes its share of the bonds, so a formally empty shell has one too.", "What a shell has below the lowest energy that is counted, as in the 2s bands of N, O and F, is left out, so its count can be short.", "Energies are from the Fermi level, and states are counted down to −12 eV, or −17 for Ba 5p, Bi 6s and As 4s. A shell may have gaps between its marks, so its centre is a mean and needn't be a level. Weight in a distant band can pull a mark far out, and the centre too.", "Densities of states are of both spins, and are converged to about 5%, except beside narrow peaks and in dips. Those at the Fermi level are averaged over about 0.1 eV, so beside a steep edge they take in its tail.", "The rest of the states lies in shells that aren't named, such as most elements' outer s, or in no orbital, as between the atoms. Most metals' empty p shells aren't projected on, so their neighbours' counts and shares take in part of that weight.", "The empty d shell of Ba is projected on for the shares, and not for the counts.", "The d shell of Ba is wide enough to take in part of the neighbours' states, so its weight at the Fermi level can be too high.", "These states are calculated without spin–orbit coupling, which would split Ba 5p and Bi 6p."], "values": {"filled_shells": {"Ba 5p": {"electrons_per_atom": 5.9, "centre_eV": -13.1, "lower_mark_eV": -13.4, "upper_mark_eV": -12.5}, "Bi 6s": {"electrons_per_atom": 1.9, "centre_eV": -9.54, "lower_mark_eV": -10.0, "upper_mark_eV": -9.4}, "Bi 6p": {"electrons_per_atom": 4.6, "centre_eV": -0.9, "lower_mark_eV": -1.6, "upper_mark_eV": -0.3}, "As 4s": {"electrons_per_atom": 1.8, "centre_eV": -8.62, "lower_mark_eV": -10.1, "upper_mark_eV": -8.6}, "As 4p": {"electrons_per_atom": 4.8, "centre_eV": -0.65, "lower_mark_eV": -1.3, "upper_mark_eV": -0.3}, "O 2p": {"electrons_per_atom": 5.3, "centre_eV": -2.62, "lower_mark_eV": -2.9, "upper_mark_eV": -2.3}}, "states_at_the_fermi_level_per_eV_per_atom": 0.25, "mean_states_per_eV_per_atom_in_ranges_from_the_fermi_level": {"−1.5 to 0 eV": 1.11, "−0.3 to 0 eV": 0.71, "0 to 0.3 eV": 0.23, "0 to 1.5 eV": 0.085}, "shares_at_the_fermi_level_percent": {"Bi 6p": 62, "Ba 5d": 24, "As 4p": 10, "the rest": 4}, "states_at_the_fermi_level_per_eV_per_atom_of_its_element": {"Ba 5d": 0.1, "Bi 6s": 0.004, "Bi 6p": 0.68, "As 4s": 0.001, "As 4p": 0.23, "O 2p": 0.006}}, "structure": {"cell": {"a": 4.539, "b": 20.272, "c": 15.438}, "sites": [["Ba", "4a", 0, 0.0115, 0], ["Ba", "4a", 0, 0.1637, 0.2351], ["Ba", "4a", 0, 0.1645, 0.6053], ["Ba", "4a", 0, 0.2056, 0.8988], ["Ba", "4a", 0, 0.4779, 0.2173], ["Bi", "4a", 0, 0.3586, 0.562], ["Bi", "4a", 0, 0.3895, 0.9079], ["As", "4a", 0, 0.3191, 0.2547], ["O", "4a", 0, 0.0391, 0.6404]], "relaxed_in": "r²SCAN+rVV10", "starting_structure": "a calculated one from the Alexandria database"}, "ground_state": {"method": "r²SCAN+rVV10", "program": "our DFT code", "energy_above_hull_meV_per_atom": 93, "magnetic_order": "none"}, "notes_on_the_results": {"notes": ["Within 1.5 eV of the Fermi level the density of states, per eV and atom and averaged over about 0.1 eV, is highest (1.56) at −0.35 eV. It stays above half of that from −1.58 to −0.18 eV, which reaches beyond those 1.5 eV. Unaveraged, it is under 0.002, as in a gap or a very light band, from about +0.88 to +1.18 eV."]}, "run_times": {"this_property": ["Our DFT code, r²SCAN+rVV10 single point with density of states, 2 runs (18 atoms, 192 k-points, 1,125-point k-mesh for the density of states): 3.6 to 9.5 min each on 16 vCPUs.", "Of these, the runs added for the analysis of the shells (methods run: r²SCAN+rVV10) used 2.5 vCPU-hours.", "Of these, the runs added for the analysis of the Fermi level (methods run: r²SCAN+rVV10) used 58 vCPU-minutes.", "A calculation may also rest on runs that weren't added for it."]}}